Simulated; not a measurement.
{"formula": "K2NiPuO6", "space_group": "I4/mmm", "property": "electric field gradients and quadrupole couplings", "method": {"name": "r²SCAN+U (U = 2.4 eV on Ni and 1 eV on Pu)", "program": "our DFT code", "known_error": "In our tests on 74 crystals, none a known magnet or with a U, 83 quadrupole couplings lay typically 10% from the measured ones, but small ones can be far off, and in four salts with nearly degenerate d orbitals Fe's Mössbauer splittings were mostly 1.6 to 3 times too large."}, "notes": ["The gradients are for atoms at rest. Vzz is the tensor's principal value of largest size. A coupling is the size of eQVzz/h, for the isotope's tabulated quadrupole moment Q (Stone, IAEA, INDC(NDS)-0833, 2021). A site's number counts its element's sites in the structure's order.", "Spin–orbit coupling is left out, which can move the gradients at and beside Pu. In our tests it moved some heavy elements' by next to nothing, and Bi's in Bi₂Se₃ by over half.", "The gradient at Ni is less sure than the known error says. In our repeats of gradients over 0.3 × 10²¹ V/m² that passed our other checks, our DFT code's and VASP's sizes differed by over a quarter at 17 of 48 sites of Ni and 12 of 44 of Ir, against 4% of all others.", "The gradients are those of the magnetic state, whose order, uneven filling of the orbitals or slight distortion can give a site a gradient or an asymmetry that the structure's symmetry forbids. Where it makes a site's atoms differ, the largest is given. An NQR line leaves out the hyperfine field of that order, which would split it.", "The remaining notes are on the crystal's structure and ground state.", "The ground state's two gaps alone don't show whether spin–orbit coupling has inverted the bands.", "In our tests on oxides, the gap in r²SCAN with a U missed measured ones by 0.5 eV on average, and was about as often too wide as too narrow.", "r²SCAN+U can choose the wrong magnetic order, or give one to a crystal that really has none.", "With a U, an order of the d orbitals can distort a crystal far more than it really does."], "caution": "The crystal's structure or ground state is in some doubt; see the notes after the results.", "values": {"sites": {"K": {"Vzz_1e21_V_per_m2": -0.43, "asymmetry": 0.0, "Vzz_axis": "along c", "isotope": "39K", "quadrupole_coupling_size_MHz": 0.624, "highest_NQR_line_MHz": 0.312}, "Ni": {"Vzz_1e21_V_per_m2": 3.89, "asymmetry": 0.0, "isotope": "61Ni", "quadrupole_coupling_size_MHz": 15.2, "highest_NQR_line_MHz": 7.62}, "Pu": {"Vzz_1e21_V_per_m2": null}, "O1": {"Vzz_1e21_V_per_m2": 7.43, "asymmetry": 0.0, "isotope": "17O", "quadrupole_coupling_size_MHz": 4.6, "highest_NQR_line_MHz": 1.38}, "O2": {"Vzz_1e21_V_per_m2": 10.3, "asymmetry": 0.26, "isotope": "17O", "quadrupole_coupling_size_MHz": 6.36, "highest_NQR_line_MHz": 1.88}}}, "structure": {"cell": {"a": 5.587, "c": 8.285}, "sites": [["K", "4d", 0, 0.5, 0.25], ["Ni", "2a", 0, 0, 0], ["Pu", "2b", 0, 0, 0.5], ["O", "4e", 0, 0, 0.2705], ["O", "8h", 0.2404, 0.2404, 0]], "relaxed_in": "r²SCAN+U (U = 2.4 eV on Ni and 1 eV on Pu)", "starting_structure": "a calculated one from the Alexandria database"}, "ground_state": {"method": "r²SCAN+U", "program": "our DFT code", "energy_above_hull_meV_per_atom": 107, "magnetic_order": "ferromagnetic"}, "notes_on_the_results": {"notes": ["In 10²¹ V/m², Vzz comes out as +40.6 (asymmetry 0.00) at Pu. That isn't given as a value, since the f shell may be partly filled, and this calculation can't be relied on for which of its orbitals are filled.", "The remaining notes are on the crystal's structure and ground state.", "The crystal's relaxation began in space group Fm-3m with 10 atoms in the primitive cell, and didn't keep that symmetry.", "The ground state's moments on plutonium are the spins alone, without the orbital moments that spin–orbit coupling brings. The real moments on plutonium, and their order, may be quite different, or they may vanish.", "The electrons with a U may settle in several states, and this is the lowest that a search found in this cell."]}, "run_times": {"this_property": ["Our DFT code, r²SCAN+U single point with electric field gradients (20 atoms, 432 k-points, spin-polarised): 76 s on 16 vCPUs (Intel Xeon)."]}}